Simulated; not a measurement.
{"fragment": "Ir(CO)4", "formula": "IrC4O4", "face": "Ir(111)", "about": "Part of a network of reactions for the thermal atomic layer deposition of Ir on itself. The slab was cut from the crystal at rev-vdW-DF2's lattice (a = 3.859 Å), and is 11.1 Å thick, with its lowest 67% of atoms held. In rev-vdW-DF2's tests of this slab with Cl, CO and an adatom, a finer k-mesh than the energies' moved an energy of adsorption by up to 0.02 eV (1.0%), a wider cell (where the site was the same) by 0.05 eV (2.3%), and more held layers by 0.06 eV (2.9%), where the percentages are of those energies' mean size.", "method": "Plane-wave PAW DFT. rev-vdW-DF2 made the structures and vibrations, from starts that learned potentials proposed, and r²SCAN+rVV10, optB88-vdW and RPBE are single points on those structures. optB88-vdW is close kin to rev-vdW-DF2, so their agreement shows little, and RPBE has no dispersion, so it binds large fragments too weakly. A star marks what is adsorbed. Each fragment is alone in its cell on a clean face, where a film that grows is crowded and rough. Energies are electronic, with no zero-point energy unless they say so. The slab is Ir96, with its lowest 64 atoms held, in a cell of 1.03 nm² by 30 Å, with a dipole correction. Its k-mesh is 2×2 shifted for structures and 3×3 shifted for energies, which are extrapolated from a Gaussian smearing of 0.2 eV. Each energy had a search for lower electronic states. rev-vdW-DF2's also tested for a magnet, and the other methods have spin only where it found one. Free molecules and solids were relaxed in rev-vdW-DF2 too, in cells and meshes of their own, and each method has one cutoff for them and the slab. Atoms count as bonded within 1.22 times the sum of their covalent radii plus 0.1 Å, and hollows of different stacking aren't told apart. Wavenumbers are with the slab held still, so by the reduced mass the stretch of a bond to one of its atoms is too low, by up to about half where that atom is much the lighter.", "search": "The learned potential PET-MAD relaxed 112 starts, which were made by docking it at random sites. It then tried 96 changes to the lowest. Another learned potential relaxed 144 more starts. DFT relaxed 4 of the proposed structures. Its state came from none of those searches' starts, but from a second search or a saddle's descent.", "known_errors": ["Against 9 binding energies of H, O and small molecules on Ru, Rh and Ir, derived from measurements, the mean absolute error was 0.33 eV (29% of the mean size) in rev-vdW-DF2, 0.49 (43%) in r²SCAN+rVV10, 0.33 (29%) in optB88-vdW and 0.29 (25%) in RPBE. In rev-vdW-DF2, all of them were too strong. RPBE's error is mostly that of NH₃ and two alkanes, which it binds too weakly or not at all. In rev-vdW-DF2, 7 differences between them of over 0.2 eV (0.61 on average) were 25% off, and 100% had the right sign. So rev-vdW-DF2 missed our pass mark (0.2 eV and 25%, with differences under 50% off and 85% right in sign). Trends between faces are barely tested. No measured case had a halogen, a precursor or a large ligand, or was on Mo or a compound.", "In all 26 whole reactions that were checked against tabulated enthalpies (of metal halides, carbonyls and RuO₄), all four methods put the way from the gaseous precursor to the film too far uphill, by a mean 1.6 to 1.9 eV a molecule (47% to 57% of the mean size). Their spread doesn't show this error, and how it's shared among the steps is unknown.", "A random 75 early fragments were searched again, about three times as hard and from another seed. In rev-vdW-DF2 that found a state over 0.1 eV lower (3% of a mean formation energy) in 6 of them, by at most 0.8 eV. The larger ones among them had had about 50 to 65 starts on PET-MAD, where later ones have 112."], "first_starts_that_became_something_else_on_PET-MAD": {"Ir(CO)3* + CO*": 63, "Ir(CO)2* + 2 CO*": 16}, "formation_energy_eV": {"reaction": "Ir(solid) + 4 CH4(g) + 4 H2O(g) → Ir(CO)4* + 12 H2(g)", "rev-vdW-DF2": 4.98, "r²SCAN+rVV10": 5.53, "optB88-vdW": 4.72, "RPBE": 6.59, "range": "1.87 eV, 34% of their mean size (0.81 eV without RPBE)", "signs": "agree"}, "in_rev-vdW-DF2": {"bonded": "Ir to 3 Ir; C to 1 Ir (×2); C to 3 Ir", "bonds_to_the_slab_Å": {"Ir1–Ir(s)": [2.69, 2.81, 2.92], "C2–Ir(s)": [2.06], "C4–Ir(s)": [2.04, 2.1, 2.1], "C8–Ir(s)": [2.01]}, "own_bonds_Å": {"Ir1–C2": 1.98, "C2–O3": 1.19, "Ir1–O5": 2.32, "C4–O5": 1.24, "Ir1–C6": 1.89, "C6–O7": 1.15, "Ir1–C8": 2.06, "C8–O9": 1.18}, "bader_charge_e": -0.48, "bader_charges_e": {"Ir1": 0.58, "C2": 0.81, "O3": -1.08, "C4": 0.53, "O5": -1.04, "C6": 1.0, "O7": -1.07, "C8": 0.85, "O9": -1.07}, "work_function_eV": {"clean": 5.75, "with_it": 6.11}, "d_band_centre_of_the_bonded_atoms_when_clean_eV": -2.13, "largest_move_of_a_slab_atom_Å": 0.21, "wavenumbers_cm-1": "45 55 58 61 78 88 115 196 225 234 241 354 376 391 409 424 441 445 455 477 483 510 581 1444 1756 1802 2036", "poses_and_their_eV_above_it_on_the_structures_mesh": [["Ir to 3 Ir; C to 1 Ir (×2); C to 3 Ir", 0.0], ["Ir to 3 Ir; C to 1 Ir (×3)", 0.25], ["Ir to 3 Ir; C to 1 Ir (×3)", 0.29]], "structure_Å": "Ir1 0.00 0.00 2.39; C2 -0.59 1.87 2.17; O3 -0.96 2.78 2.84; C4 1.05 -2.35 1.35; O5 0.88 -2.14 2.56; C6 0.15 0.13 4.26; O7 0.27 0.25 5.40; C8 -1.90 -0.76 2.20; O9 -2.69 -1.06 3.03; Ir(s) -1.76 -0.76 0.19; Ir(s) 1.06 -0.72 0.02; Ir(s) -0.33 1.66 0.14; Ir(s) -0.37 -3.17 0.05; Ir(s) 2.44 -3.14 0.09"}, "doubts": ["Some of these results are doubtful; see the notes after them."], "notes_on_the_results": {"doubts": ["It has a ligand that touches its Ir only by another atom than the usual C, which is 2.77 Å away.", "In DFT 1 of its 4 starts didn't stay whole, and the lowest of those became Ir(CO)3* + CO*, so this minimum may be a high and short-lived one, whose energy is no guide to how strongly the face binds it."]}, "run_times": ["a search for a fragment's poses with the learned potential PET-MAD (105 atoms): 1,094 s on 16 vCPUs (AMD EPYC).", "relaxations with a learned potential, and not DFT (105 atoms): 50 s on one shared H100.", "rev-vdW-DF2 relaxation of a slab, 5 runs (96 to 105 atoms): 58 to 492 s each on 16 vCPUs (AMD EPYC).", "rev-vdW-DF2 single point on a slab, with a search for lower electronic states, 3 runs (96 to 105 atoms): 37 to 769 s each on 16 vCPUs (AMD EPYC).", "r²SCAN+rVV10 single point on a slab, with a search for lower electronic states, 2 runs (96 to 105 atoms): 276 to 396 s each on 16 vCPUs (AMD EPYC).", "optB88-vdW single point on a slab, with a search for lower electronic states, 2 runs (96 to 105 atoms): 70 to 133 s each on 16 vCPUs (AMD EPYC).", "RPBE single point on a slab, with a search for lower electronic states, 2 runs (96 to 105 atoms): 52 to 102 s each on 16 vCPUs (AMD EPYC).", "rev-vdW-DF2 force constants of an adsorbate by finite differences in the DFT code, 2 runs (105 atoms): 938 to 1,406 s each on 16 vCPUs (AMD EPYC)."]}